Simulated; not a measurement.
{"formula": "GaP", "space_group": "F-43m", "property": "the elastic constants, and the bulk, shear and Young's moduli", "method": {"name": "small strains, starting from the crystal as relaxed in vdW-DF-cx", "program": "VASP 6.6.1", "run_in": "vdW-DF-cx", "as_run": ["VASP strained the relaxed crystal, in vdW-DF-cx."], "in_general": "The cell is strained slightly along each independent direction, its atoms are relaxed, and the elastic constants are read from the stresses, in the ground state's own method and magnetic order. The moduli are Hill's means for a dense polycrystal at 0 K. They say how a perfect crystal gives at first, and nothing of when it yields or breaks. Our DFT code, VASP or ABINIT gives the forces and stresses, and our own scripts fit the constants to them. Outside our DFT code they also relax the atoms, and they correct VASP's stress for its cutoff."}, "notes": ["VASP strained the relaxed crystal, in vdW-DF-cx."], "structure": {"cell": {"a": 5.457}, "sites": [["Ga", "4a", 0, 0, 0], ["P", "4c", 0.25, 0.25, 0.25]], "relaxed_in": "vdW-DF-cx", "starting_structure": "a measured one from the Crystallography Open Database"}, "values": {"bulk_modulus_in_GPa": 82, "shear_modulus_in_GPa": 52, "Young's_modulus_in_GPa": 128}, "notes_on_the_results": {"notes": ["Elastic constants in GPa (atoms relaxed under strains of about 1%): C₁₁ = 131, C₁₂ = 58.3, C₄₄ = 65.9.", "A polycrystal, by Hill's mean: bulk modulus 82.4 GPa, shear modulus 51.8 GPa, Young's modulus 128 GPa, Poisson's ratio 0.24."]}, "run_times": {"this_calculation": ["The learned potential PET-OMat, finite-difference Hessian to precondition DFT's relaxation, 2 runs (2 atoms): 10 s each on 4 vCPUs (AMD EPYC).", "VASP, vdW-DF-cx relaxation in a fixed cell for the elastic constants, 2 runs (2 atoms, 432 k-points, 2 steps): 25 s each on 16 vCPUs (Intel Xeon).", "Together these used 15 vCPU-minutes."]}}